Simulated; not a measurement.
{"formula": "Ba2NpVO6", "space_group": "C2/m", "property": "relaxed structure and formation energy", "method": {"name": "r²SCAN+U (U = 1 eV on Np and 1 eV on V)", "program": "dft", "known_error": "On 18 oxides and halides of Np and Pu in our tests, each left out of the fit of its elements' energies, it missed measured formation enthalpies by 0.04 eV per atom on average, but, partly against estimated enthalpies, it put some halides 0.05 to 0.27 too low."}, "notes": ["A learned potential took the relaxation's first steps, and DFT finished it. No distortion of lower symmetry was looked for, except any that an order of spins or orbitals brings, so the crystal may be unstable against one.", "The values with spin–orbit coupling rest on a further run, with no atom moved and the spins started along c. All the others leave it out.", "The hull is built from a list of measured and predicted phases of these elements, in the same method. Most of those were relaxed by a learned potential and then loosely by DFT, which in a few left the potential's cell as it was.", "The energies of the metals with a U, and of O₂, F₂ and Cl₂, each have a shift that is fitted to measured formation enthalpies.", "A label such as O1 counts that element's sites, in the structure's order.", "The formation energy is relative to bcc Ba, Np's fitted energy, V's fitted energy and O₂'s fitted energy.", "Our list of phases has no other structure of this formula, so none was compared.", "The moments on neptunium are the spins alone, without the orbital moment, which opposes the spin and is usually as large or larger. The real moments on neptunium, and their order, may be quite different, or they may vanish.", "Neptunium has no stable isotope, so this crystal is radioactive.", "Its gap is called direct or indirect in the zone of the magnetic cell, which is twice as large as the crystal's primitive cell and folds its bands.", "The formation energy isn't corrected for spin–orbit coupling.", "In our tests on oxides, the gap in r²SCAN with a U missed measured ones by 0.5 eV on average, and was about as often too wide as too narrow.", "With spin–orbit coupling a gap in r²SCAN+U is usually too narrow, so it needn't be nearer the real one than the gap without.", "r²SCAN+U can choose the wrong magnetic order, or give one to a crystal that really has none.", "With a U, an order of the d orbitals can distort a crystal far more than it really does."], "caution": "Some of these results are doubtful; see the notes after them.", "structure": {"cell": {"a": 10.195, "b": 5.902, "c": 5.915, "beta": 125.06}, "sites": [["Ba", "4i", 0.2498, 0, 0.7485], ["Np", "2a", 0, 0, 0], ["V", "2d", 0, 0.5, 0.5], ["O", "4i", 0.2489, 0, 0.2443], ["O", "8j", 0.0035, 0.2603, 0.2644]], "relaxed_in": "r²SCAN+U (U = 1 eV on Np and 1 eV on V)", "before_relaxation": {"source": "a calculated one from the Alexandria database", "space_group": "Fm-3m", "cell": {"a": 8.428}, "sites": [["Ba", "8c", 0.25, 0.25, 0.25], ["Np", "4a", 0, 0, 0], ["V", "4b", 0.5, 0.5, 0.5], ["O", "24e", 0.2536, 0, 0]]}}, "values": {"formation_energy_eV_per_atom": -3.141, "energy_above_hull_meV_per_atom": 58, "band_gap_eV": 1.21, "gap_is_direct": false, "least_direct_gap_eV": 1.29, "density_g_per_cm3": 7.51, "volume_Å3_per_atom": 14.57, "magnetic_order": "antiferromagnetic", "kind_of_order_is_decided_in_this_method": true, "net_moment_μB_per_formula_unit": 0.0, "band_gap_with_spin_orbit_eV": 1.1, "dimensions_of_bonding": 3, "is_polar": false, "nearest_neighbours_Å": {"V–O": 2.0, "Np–O": 2.08, "Ba–O": 2.92}, "neighbours": {"Ba": "12 O at 2.92 to 2.99 Å [BaO₁₂ cuboctahedron]", "Np": "6 O (2 at 2.08 and 4 at 2.18 Å) [NpO₆ octahedron]", "V": "6 O (4 at 2.00 and 2 at 2.10 Å) [VO₆ octahedron]", "O1": "1 Np at 2.08 Å, 1 V at 2.10 Å and 4 Ba (1 at 2.94, 2 at 2.95 and 1 at 2.98 Å)", "O2": "1 V at 2.00 Å, 1 Np at 2.18 Å and 4 Ba at 2.92 to 2.99 Å"}, "shortest_distances_of_other_pairs_Å": {"Ba–V": 3.6, "Ba–Np": 3.61}, "lowest_mixture_of_other_formulas": [{"formula": "BaNpO3", "space_group": "Pnma", "share_of_atoms": 0.5, "formation_energy_eV_per_atom": -3.444, "structure_is_by_analogy": true}, {"formula": "Ba3V2O8", "space_group": "R-3m", "share_of_atoms": 0.422, "formation_energy_eV_per_atom": -3.077, "structure_is_from": "the Materials Project"}, {"formula": "BaV10O15", "space_group": "Cmce", "share_of_atoms": 0.07, "formation_energy_eV_per_atom": -2.559, "structure_is_from": "the Materials Project"}, {"formula": "V", "share_of_atoms": 0.008}], "energy_above_that_mixture_meV_per_atom": 58}, "notes_on_the_results": {"notes": ["The crystal's structure is within 0.1 Å of space group Fm-3m.", "The crystal's relaxation began in space group Fm-3m with 10 atoms in the primitive cell, and didn't keep that symmetry.", "Through its 12 O, Ba shares faces with 6 Ba, 4 Np and 4 V, and corners with 12 Ba. Through its 6 O, Np shares faces with 8 Ba, and corners with 6 V. Through its 6 O, V shares faces with 8 Ba, and corners with 6 Np.", "The lowest calculated mixture of competing phases rests on the fitted energy of V, with which that metal's compounds are usually off by 0.1 eV for each of its atoms, and seldom by over 0.3. Alloys and other metal-rich compounds of V are left out in r²SCAN+U, and one of them might lower the mixture.", "Occupations of the f and d shells' natural orbitals, out of 1 for each spin, with U = 1 eV on Np and 1 eV on V: Np, majority 1.00, 0.99, 0.30, 0.25, 0.20, 0.11 × 2 and minority 0.21, 0.15 × 2, 0.11, 0.09, 0.07, 0.00; V, majority 0.96 × 2, 0.29, 0.21, 0.15 and minority 0.24, 0.20, 0.12, 0.08 × 2. These 5f orbitals are found without spin–orbit coupling, which would mix them, so the real states are combinations of them.", "The electrons with a U may settle in several states, and this is the lowest that a search found in this cell. The orbitals with a U have less symmetry than the starting structure, and the atoms were free to follow."]}, "run_times": {"relaxation_and_ground_state": ["The learned potential PET-OMat, first guess at the structure, which DFT may not use (10 atoms): 14 s on 4 vCPUs (AMD EPYC).", "r²SCAN+U single point, 13 runs: from 15 s (10 atoms, 5×5×5 k-mesh, light settings) to 59 s (10 atoms, 4×4×4 k-mesh, spin-polarised) on 4 vCPUs (Intel Xeon), summing to 7.9 min.", "r²SCAN+U single point, 9 runs (spin-polarised): from 25 s (20 atoms, 64 k-points, light settings) to 62 s (40 atoms, 32 k-points, light settings) on 16 vCPUs, summing to 5.7 min.", "r²SCAN+U search for the lowest filling of the orbitals, 3 runs (spin-polarised, light settings): from 24 s (20 atoms, 8 k-points) to 2.8 min (10 atoms, 16 k-points) on 4 vCPUs (Intel Xeon), summing to 4.0 min.", "r²SCAN+U relaxation (10 atoms, 5×5×5 k-mesh, spin-polarised, 15 steps): 10 min on 4 vCPUs (Intel Xeon).", "r²SCAN+U relaxation, 6 runs (spin-polarised): from 35 s (10 atoms, 300 k-points, 2 steps) to 4.2 min (10 atoms, 5×5×5 k-mesh, 18 steps) on 16 vCPUs, summing to 14 min.", "r²SCAN+U single point with band energies, 4 runs (20 atoms, spin-polarised): from 20 s (24 k-points, bands at 14 k-points) to 80 s (150 k-points, bands at 98 k-points) on 16 vCPUs, summing to 3.6 min.", "r²SCAN+U+SOC single point with band energies, 2 runs (20 atoms, 24 k-points): 2.4 min (bands at 14 k-points) and 17 min (with a search for the band edges over many further k-points) on 16 vCPUs (Intel Xeon).", "Together these used 13 vCPU-hours."]}}